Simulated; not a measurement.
{"formula": "K3NpF6", "space_group": "P2_1/c", "property": "relaxed structure and formation energy", "method": {"name": "r²SCAN+U (U = 1 eV on Np)", "program": "dft", "known_error": "On 18 oxides and halides of Np and Pu in our tests, each left out of the fit of its elements' energies, it missed measured formation enthalpies by 0.04 eV per atom on average, but, partly against estimated enthalpies, it put some halides 0.05 to 0.27 too low."}, "notes": ["A learned potential took the relaxation's first steps, and DFT finished it. No distortion of lower symmetry was looked for, except any that an order of spins or orbitals brings, so the crystal may be unstable against one.", "The values with spin–orbit coupling rest on a further run, with no atom moved and the spins started along c. All the others leave it out.", "The hull is built from a list of measured and predicted phases of these elements, in the same method. Most of those were relaxed by a learned potential and then loosely by DFT, which in a few left the potential's cell as it was.", "The energies of the metals with a U, and of O₂, F₂ and Cl₂, each have a shift that is fitted to measured formation enthalpies.", "In our tests on halides, partly against estimated enthalpies, the method favoured trivalent Np too much, by up to 0.25 eV per atom, which bears on the energy above the hull.", "A label such as K1 counts that element's sites, in the structure's order.", "The formation energy is relative to bcc K, Np's fitted energy and F₂'s fitted energy.", "Our list of phases has no other structure of this formula, so none was compared.", "The moments on neptunium are the spins alone, without the orbital moment, which opposes the spin and is usually as large or larger. The real moments on neptunium, and their order, may be quite different, or they may vanish.", "Neptunium has no stable isotope, so this crystal is radioactive.", "The formation energy isn't corrected for spin–orbit coupling.", "In our tests on NpO₂ and PuO₂, the gap in r²SCAN+U was 0.9 to 1.4 eV too narrow (against the measured gaps in McCleskey et al., J. Appl. Phys. 113, 013515, 2013).", "With spin–orbit coupling a gap in r²SCAN+U is usually too narrow, so it needn't be nearer the real one than the gap without.", "r²SCAN+U can choose the wrong magnetic order, or give one to a crystal that really has none."], "caution": "Some of these results are doubtful; see the notes after them.", "structure": {"cell": {"a": 6.422, "b": 6.664, "c": 10.912, "beta": 122.73}, "sites": [["K", "2a", 0, 0, 0], ["K", "4e", 0.2107, 0.0576, 0.7387], ["Np", "2d", 0.5, 0, 0.5], ["F", "4e", 0.1539, 0.1835, 0.4411], ["F", "4e", 0.2293, 0.7291, 0.4115], ["F", "4e", 0.4013, 0.074, 0.2665]], "relaxed_in": "r²SCAN+U (U = 1 eV on Np)", "before_relaxation": {"source": "a calculated one from the Alexandria database", "space_group": "P2_1/c", "cell": {"a": 6.492, "b": 6.744, "c": 11.232, "beta": 124.14}, "sites": [["K", "2a", 0, 0, 0], ["K", "4e", 0.2232, 0.0523, 0.7401], ["Np", "2d", 0.5, 0, 0.5], ["F", "4e", 0.1591, 0.1788, 0.4487], ["F", "4e", 0.2449, 0.7246, 0.4183], ["F", "4e", 0.397, 0.0706, 0.2719]]}}, "values": {"formation_energy_eV_per_atom": -3.401, "energy_above_hull_meV_per_atom": 55, "band_gap_eV": 1.84, "gap_is_direct": true, "least_direct_gap_eV": 1.84, "density_g_per_cm3": 3.96, "volume_Å3_per_atom": 19.64, "magnetic_order": "ferromagnetic", "kind_of_order_is_decided_in_this_method": false, "net_moment_μB_per_formula_unit": 4.0, "band_gap_with_spin_orbit_eV": 1.48, "dimensions_of_bonding": 3, "is_polar": false, "nearest_neighbours_Å": {"Np–F": 2.3, "K–F": 2.55}, "neighbours": {"K1": "6 F (2 at 2.55, 2 at 2.64 and 2 at 2.69 Å) [KF₆ octahedron, angles 81 to 99°]", "K2": "7 F at 2.64 to 3.18 Å [1 more F at 3.74 Å]", "Np": "6 F (2 at 2.30 and 4 at 2.32 Å) [NpF₆ octahedron, angles 85 to 95°]", "F1": "1 Np at 2.30 Å and 4 K (2 at 2.55 to 2.64 and 2 at 2.98 to 3.18 Å)", "F2": "1 Np at 2.32 Å and 3 K (2 at 2.64 and 1 at 2.77 Å)", "F3": "1 Np at 2.32 Å and 3 K (1 at 2.67 and 2 at 2.69 Å)"}, "shortest_distances_of_other_pairs_Å": {"K–K": 3.67, "K–Np": 3.81}, "lowest_mixture_of_other_formulas": [{"formula": "KNpF4", "space_group": "P4/mmm", "share_of_atoms": 0.6, "formation_energy_eV_per_atom": -3.801, "structure_is_from": "Alexandria"}, {"formula": "KF", "space_group": "Fm-3m", "share_of_atoms": 0.4, "formation_energy_eV_per_atom": -2.939, "structure_is_from": "the Materials Project"}], "energy_above_that_mixture_meV_per_atom": 55}, "notes_on_the_results": {"notes": ["The lowest orders that were compared lie within 1 meV per magnetic atom of each other, so in this method the crystal would order only below about 10 K, if at all, unless other pairs of spins couple more strongly.", "The relaxed crystal is itself among the listed phases, one from Alexandria.", "The magnetic order is undecided, since the lowest states are too close to rank with confidence.", "The gap depends on the order: in r²SCAN+U and on the same k-points, another state, with opposed spins and no net moment, has a gap that is 0.06 eV wider.", "Occupations of the f shells' natural orbitals, out of 1 for each spin, with U = 1 eV on Np: Np, majority 1.00 × 4, 0.04 × 2, 0.01 and minority 0.04 × 2, 0.03, 0.02, 0.01 × 2, 0.00. These 5f orbitals are found without spin–orbit coupling, which would mix them, so the real states are combinations of them.", "The electrons with a U may settle in several states, and this is the lowest that a search found in this cell.", "The band gap is direct, at Γ. Both edges of the gap belong to the majority spin. The valence bands are as high at the zone-boundary point k = (0, 0.5, 0), to within 0.01 eV. Here k is in the reciprocal axes of the conventional cell."]}, "run_times": {"relaxation_and_ground_state": ["The learned potential PET-OMat, first guess at the structure, which DFT may not use (20 atoms): 10 s on 4 vCPUs (AMD EPYC).", "r²SCAN+U single point, 9 runs (20 atoms, spin-polarised): from 44 s (18 k-points, light settings) to 3.5 min (24 k-points) on 4 vCPUs (Intel Xeon), summing to 12 min.", "r²SCAN+U single point, 9 runs (spin-polarised): from 27 s (40 atoms, 12 k-points, light settings) to 7.1 min (40 atoms, 48 k-points) on 16 vCPUs (Intel Xeon), summing to 16 min.", "r²SCAN+U search for the lowest filling of the orbitals, 2 runs (20 atoms, 8 k-points, spin-polarised, light settings): 65 s to 6.4 min each on 4 vCPUs (Intel Xeon).", "r²SCAN+U relaxation (20 atoms, 24 k-points, spin-polarised, 8 steps): 2.7 min on 16 vCPUs (Intel Xeon).", "r²SCAN+U single point with band energies, 3 runs (20 atoms, spin-polarised): from 21 s (18 k-points, bands at 15 k-points) to 1.7 min (96 k-points, bands at 78 k-points) on 16 vCPUs (Intel Xeon), summing to 3.8 min.", "r²SCAN+U+SOC single point with band energies, 2 runs (20 atoms, 18 k-points): 6.7 min (bands at 15 k-points) and 24 min (with a search for the band edges over many further k-points) on 16 vCPUs (Intel Xeon).", "Together these used 15 vCPU-hours."]}}